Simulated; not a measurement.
{"material": "amorphous Zr₀.₇Y₀.₃O₁.₈₅ on Si", "family": "amorphous insulators on silicon, germanium and other cubic channels", "design": {"channel": "Si", "host": "Zr", "guest": "Y", "share": 0.3, "nitrogen": 0}, "what": "one cell of amorphous Zr₀.₇Y₀.₃O₁.₈₅", "formula": "Y10Zr24O63", "method": "Quenched from the melt with the learned potential PET-MAD, which also gave the vibrations, and relaxed with its cell in r²SCAN (our DFT code). The gap with vibrations is from one snapshot, so its difference from the gap at rest is noisy. A gap is at Γ. It passes over one filled level for every 20 anions, and up to as many empty ones that are spread over fewer than ten atoms. The optical permittivity is from r²SCAN in VASP.", "check_against_measurements": {"summary": "This method failed its check, against internal photoemission from one group on 12 channels and photoemission from seven groups on silicon. Between channels, a change in the insulator's conduction edge over the channel's valence edge was 0.68 eV off (root mean square), where 0.5 was allowed and predicting no change gives 0.70. A change of insulator was 0.69 eV off for electrons, against 0.64, and 0.87 for holes, against 0.92. Without silica, both were about twice as far off as predicting no change. Against internal photoemission, the conduction edges of insulators other than silica lay 0.5 eV too low on silicon, on average, and 0.5 eV too high on germanium. Barriers for holes were 0.7 eV too high on average, and Al₂O₃'s and HfO₂'s on silicon 0.9 to 2.3 eV too high. Nine of the alloy channels weren't compared, SiGe among them. The channel's gap, which the barrier for electrons subtracts, is unchecked, as are the density, the permittivity and the bonds.", "properties": {}}, "caveats": ["By our own rule, a cell is partly crystallised if its cations' strongest Bragg peak is over half a perfect crystal's. Glassy ones have 0.15 to 0.4 of it, and some lie between.", "The hybrid's gaps of these glasses can miss those of real films by about 2 eV either way. Silica's is 9.9 eV against a measured 8.9 (Afanas'ev and Stesmans, 2000)."], "quench_ps": 13.8, "partly_crystallised": false, "density_g_cm3": 5.127, "optical_permittivity_zz": 4.25, "gap_ev": {"r2scan": 4.289, "hse06": 5.359, "dielectric_dependent_pbe0": 5.983, "dielectric_dependent_pbe0_with_vibrations": 5.649}, "cations": {"Y": {"anions_around": 6.6, "median_bond_angstrom": 2.293}, "Zr": {"anions_around": 6.458, "median_bond_angstrom": 2.117}}, "largest_force_left_ev_angstrom": 0.034, "structure_from_learned_potential": {"lattice_angstrom": [[10.988, 0.0, 0.0], [0.0, 10.988, 0.0], [0.0, 0.0, 10.988]], "sites_fractional": [["O", 0.5013, 0.6439, 0.7396], ["O", 0.1596, 0.272, 0.1112], ["O", 0.6997, 0.7027, 0.8632], ["O", 0.4972, 0.6828, 0.1184], ["Y", 0.0461, 0.1703, 0.5015], ["O", 0.6856, 0.252, 0.0992], ["O", 0.3599, 0.1554, 0.3744], ["Y", 0.7017, 0.646, 0.3823], ["Zr", 0.3938, 0.5789, 0.3371], ["O", 0.1171, 0.3311, 0.3862], ["O", 0.9104, 0.894, 0.708], ["Y", 0.0578, 0.37, 0.9707], ["O", 0.5674, 0.4849, 0.3548], ["O", 0.6155, 0.2017, 0.5814], ["O", 0.8679, 0.6167, 0.7025], ["Y", 0.7566, 0.1159, 0.2505], ["O", 0.5135, 0.2941, 0.8871], ["O", 0.0843, 0.7241, 0.7362], ["Zr", 0.0442, 0.9032, 0.3541], ["Zr", 0.9774, 0.6734, 0.5669], ["O", 0.4028, 0.0858, 0.8728], ["O", 0.3233, 0.8074, 0.6992], ["Zr", 0.3663, 0.2474, 0.9922], ["O", 0.651, 0.4949, 0.0609], ["Zr", 0.5142, 0.8334, 0.7255], ["Zr", 0.9516, 0.3896, 0.3261], ["Zr", 0.097, 0.9247, 0.68], ["O", 0.2945, 0.6364, 0.4754], ["Y", 0.8978, 0.7454, 0.8481], ["O", 0.857, 0.2958, 0.4627], ["O", 0.2308, 0.7623, 0.9661], ["O", 0.9269, 0.2378, 0.2314], ["O", 0.5661, 0.445, 0.6127], ["Y", 0.8731, 0.0669, 0.833], ["Zr", 0.2065, 0.4519, 0.5258], ["Zr", 0.6812, 0.5929, 0.6852], ["Zr", 0.241, 0.6446, 0.819], ["O", 0.4015, 0.9124, 0.1211], ["Zr", 0.5555, 0.1386, 0.7503], ["O", 0.3715, 0.1483, 0.1356], ["O", 0.0004, 0.4869, 0.1624], ["Zr", 0.3034, 0.0152, 0.2495], ["Zr", 0.6768, 0.3562, 0.4863], ["Zr", 0.5942, 0.3804, 0.2016], ["Zr", 0.2384, 0.1634, 0.7272], ["O", 0.0394, 0.5304, 0.4785], ["O", 0.9227, 0.9965, 0.2122], ["O", 0.7844, 0.4697, 0.2732], ["O", 0.1009, 0.8139, 0.5186], ["O", 0.4733, 0.8218, 0.9036], ["O", 0.3898, 0.5328, 0.9052], ["O", 0.1304, 0.5497, 0.9302], ["O", 0.4493, 0.9441, 0.349], ["O", 0.6296, 0.478, 0.8304], ["O", 0.8609, 0.762, 0.4579], ["Zr", 0.3115, 0.9267, 0.9567], ["Y", 0.7721, 0.9222, 0.5574], ["O", 0.4701, 0.99, 0.6041], ["O", 0.6164, 0.2467, 0.3402], ["Zr", 0.7044, 0.3415, 0.9346], ["O", 0.6472, 0.7598, 0.5969], ["O", 0.8817, 0.9162, 0.9627], ["O", 0.9411, 0.0048, 0.4735], ["O", 0.7409, 0.706, 0.192], ["O", 0.0226, 0.1086, 0.7038], ["O", 0.1895, 0.9928, 0.824], ["O", 0.1623, 0.2941, 0.6183], ["O", 0.3477, 0.4146, 0.4215], ["O", 0.9266, 0.6874, 0.0337], ["O", 0.1831, 0.0006, 0.0828], ["O", 0.2232, 0.8585, 0.3189], ["O", 0.6875, 0.9416, 0.1597], ["O", 0.6772, 0.0157, 0.4084], ["O", 0.279, 0.5028, 0.6926], ["O", 0.1269, 0.0791, 0.3099], ["O", 0.4283, 0.3727, 0.1361], ["Y", 0.2803, 0.3064, 0.268], ["Zr", 0.5421, 0.6362, 0.9465], ["O", 0.5157, 0.7254, 0.3609], ["O", 0.2602, 0.5518, 0.2218], ["O", 0.7592, 0.5221, 0.5228], ["Zr", 0.8531, 0.8462, 0.1276], ["O", 0.0014, 0.7752, 0.2306], ["Zr", 0.5412, 0.8353, 0.2072], ["Zr", 0.8301, 0.5501, 0.1069], ["Zr", 0.4465, 0.4314, 0.751], ["Y", 0.1298, 0.6542, 0.1157], ["O", 0.401, 0.2485, 0.687], ["O", 0.7245, 0.2039, 0.816], ["O", 0.862, 0.4329, 0.9587], ["O", 0.2047, 0.0338, 0.5741], ["Y", 0.3191, 0.8345, 0.4953], ["O", 0.965, 0.1794, 0.9733], ["O", 0.6559, 0.9792, 0.7455], ["Zr", 0.0471, 0.1207, 0.1264], ["Zr", 0.5142, 0.0929, 0.4534], ["O", 0.2236, 0.2755, 0.8772]]}, "structure_after_r2scan": {"lattice_angstrom": [[10.786, 0.017, 0.148], [0.017, 11.024, 0.079], [0.148, 0.079, 11.132]], "sites_fractional": [["O", 0.4931, 0.6376, 0.734], ["O", 0.1725, 0.2733, 0.1078], ["O", 0.6903, 0.7078, 0.8554], ["O", 0.4923, 0.6785, 0.1193], ["Y", 0.0535, 0.1697, 0.5027], ["O", 0.6854, 0.2551, 0.102], ["O", 0.3603, 0.1477, 0.3778], ["Y", 0.6988, 0.652, 0.3897], ["Zr", 0.3912, 0.5777, 0.3269], ["O", 0.1173, 0.3321, 0.388], ["O", 0.9098, 0.8996, 0.7108], ["Y", 0.0593, 0.3752, 0.9747], ["O", 0.5676, 0.4882, 0.3573], ["O", 0.6176, 0.1897, 0.5821], ["O", 0.8662, 0.6169, 0.702], ["Y", 0.7549, 0.1162, 0.2456], ["O", 0.5102, 0.2958, 0.8925], ["O", 0.0806, 0.7235, 0.7325], ["Zr", 0.0435, 0.9004, 0.355], ["Zr", 0.9792, 0.6748, 0.5662], ["O", 0.4, 0.0873, 0.8778], ["O", 0.3152, 0.8041, 0.6943], ["Zr", 0.3598, 0.247, 0.9987], ["O", 0.6488, 0.4965, 0.0642], ["Zr", 0.5122, 0.8284, 0.7197], ["Zr", 0.9527, 0.3918, 0.3266], ["Zr", 0.1037, 0.9226, 0.6777], ["O", 0.2926, 0.6304, 0.4705], ["Y", 0.8933, 0.7465, 0.8464], ["O", 0.8578, 0.2988, 0.4653], ["O", 0.2203, 0.7656, 0.9598], ["O", 0.9285, 0.2413, 0.2334], ["O", 0.5717, 0.4318, 0.6255], ["Y", 0.8838, 0.0713, 0.8393], ["Zr", 0.2078, 0.4527, 0.5247], ["Zr", 0.6795, 0.5885, 0.686], ["Zr", 0.2401, 0.6497, 0.8133], ["O", 0.4045, 0.909, 0.1147], ["Zr", 0.5578, 0.1455, 0.7587], ["O", 0.3829, 0.1489, 0.1397], ["O", 0.0007, 0.4867, 0.1587], ["Zr", 0.3095, 0.013, 0.2467], ["Zr", 0.6764, 0.353, 0.4892], ["Zr", 0.5943, 0.3818, 0.208], ["Zr", 0.2325, 0.1651, 0.732], ["O", 0.0386, 0.5313, 0.48], ["O", 0.9246, 0.9976, 0.2131], ["O", 0.7844, 0.4721, 0.2748], ["O", 0.1054, 0.8143, 0.5177], ["O", 0.4617, 0.8132, 0.8974], ["O", 0.3825, 0.5332, 0.9072], ["O", 0.1246, 0.5535, 0.9255], ["O", 0.4619, 0.9472, 0.334], ["O", 0.6269, 0.4814, 0.8374], ["O", 0.8673, 0.7684, 0.4553], ["Zr", 0.3098, 0.9261, 0.9563], ["Y", 0.7728, 0.927, 0.5599], ["O", 0.4719, 0.959, 0.5808], ["O", 0.617, 0.2472, 0.3439], ["Zr", 0.7026, 0.3445, 0.9392], ["O", 0.6505, 0.7559, 0.5946], ["O", 0.883, 0.9161, 0.9621], ["O", 0.9467, 0.0057, 0.4778], ["O", 0.7358, 0.7111, 0.1969], ["O", 0.028, 0.1137, 0.7045], ["O", 0.1855, 0.9914, 0.8242], ["O", 0.1652, 0.2948, 0.6175], ["O", 0.3485, 0.4126, 0.4153], ["O", 0.921, 0.6898, 0.0324], ["O", 0.1871, 0.0056, 0.0832], ["O", 0.2265, 0.8596, 0.3199], ["O", 0.6888, 0.9454, 0.1549], ["O", 0.6859, 0.0143, 0.4056], ["O", 0.2761, 0.5038, 0.6913], ["O", 0.1307, 0.0818, 0.308], ["O", 0.428, 0.3759, 0.1439], ["Y", 0.2829, 0.2976, 0.2736], ["Zr", 0.5356, 0.634, 0.947], ["O", 0.5071, 0.727, 0.3604], ["O", 0.2525, 0.5563, 0.2211], ["O", 0.7566, 0.5229, 0.5221], ["Zr", 0.8555, 0.8484, 0.1271], ["O", 0.0045, 0.7774, 0.2271], ["Zr", 0.5446, 0.8316, 0.202], ["Zr", 0.8274, 0.5513, 0.1091], ["Zr", 0.4394, 0.4306, 0.7564], ["Y", 0.1281, 0.6543, 0.1091], ["O", 0.4034, 0.2458, 0.6916], ["O", 0.7277, 0.2052, 0.8226], ["O", 0.8616, 0.4351, 0.962], ["O", 0.2116, 0.0365, 0.5774], ["Y", 0.3283, 0.8263, 0.4883], ["O", 0.9696, 0.1806, 0.9792], ["O", 0.6396, 0.9786, 0.7447], ["Zr", 0.0506, 0.1242, 0.1315], ["Zr", 0.5168, 0.0855, 0.453], ["O", 0.2239, 0.2812, 0.8755]]}, "run_times": ["r²SCAN and HSE06 on the channel's crystal in our DFT code (8 atoms): 26 s on 16 vCPUs (Intel Xeon).", "melt, quench and vibrations of the glass with PET-MAD, 6 runs (97 atoms): 1,928 to 1,986 s each on 4 vCPUs (AMD EPYC).", "r²SCAN relaxation of the glass in our DFT code, 6 runs (97 atoms): 87 to 364 s each on 16 vCPUs (AMD EPYC, Intel Xeon).", "levels of the glass in our DFT code, once with HSE06 and twice with dielectric-dependent PBE0, 6 runs (97 atoms): 186 to 723 s each on 16 vCPUs (AMD EPYC, Intel Xeon).", "melt and quench of the insulator on the channel with PET-MAD, 10 runs (218 atoms): 582 to 1,185 s each on 16 vCPUs (AMD EPYC, Intel Xeon).", "r²SCAN relaxation of the stack in our DFT code, 10 runs (218 atoms): 94 to 195 s each on 16 vCPUs (AMD EPYC, Intel Xeon)."]}